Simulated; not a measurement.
{"formula": "K3Np2PuTe6", "space_group": "C2/m", "property": "orbital make-up of the electronic states", "method": {"name": "r²SCAN+rVV10, with Löwdin's projections of the states", "program": "our DFT code", "known_error": "In our tests on 61 crystals, our DFT code and VASP agreed within 0.05 eV on a centre and 1 point on a share nine times in ten, but another choice of orbitals often changes a share by 10 to 60% of itself, and typically moves a centre by 0.1 eV, or by 0.3 for an early metal's d and 0.7 for a metal's p."}, "notes": ["Our DFT code projects the states on free atoms' orbitals, made orthogonal by Löwdin's method, and our own script averages over energy, so counts and shares are approximate.", "A shell's centre is the mean energy of the middle 80% of its filled states, over all its element's atoms, and its marks are the means around their 10% and 90% points. Its count includes its share of the bonds, so a formally empty shell has one too.", "Energies are from the valence-band top, and states are counted down to −12 eV, or −17 for K 3p, Np 6d, Pu 6d, Te 5s and Te 5p. A shell may have gaps between its marks, so its centre is a mean and needn't be a level. Weight in a distant band can pull a mark far out, and the centre too.", "In reality the 5f states of Np and Pu are much changed by spin–orbit coupling and by correlation, which are left out, so their figures are only a rough guide.", "The shares of the highest filled and the lowest empty state are means over any states that are degenerate with them. Those within 0.3 eV can differ, since a flatter band nearby can outweigh that state.", "The rest of the states lies in shells that aren't named, such as most elements' outer s, or in no orbital, as between the atoms. Most metals' empty p shells aren't projected on, so their neighbours' counts and shares take in part of that weight.", "The d shells of Np and Pu are wide enough to take in part of the neighbours' states, so their weight in the filled states can be too high.", "These states are calculated without spin–orbit coupling, which would split Te 5p, and could mix or swap the make-up of the band edges.", "The remaining notes are on the crystal's structure and ground state.", "A partly filled 5f shell has several states in r²SCAN, and a calculation can end in one that is up to 0.1 eV per atom above the lowest, with another gap and another ranking of the magnetic orders.", "The ground state's moments on neptunium and plutonium are the spins alone, without the orbital moments that spin–orbit coupling brings. The real moments on neptunium and plutonium, and their order, may be quite different, or they may vanish.", "The ground state's two gaps alone don't show whether spin–orbit coupling has inverted the bands.", "With moments on an open 5f shell, the gap in r²SCAN+rVV10 was typically one to two thirds of HSE06's in our tests, both without spin–orbit coupling, which may narrow them.", "With spin–orbit coupling a gap in r²SCAN+rVV10 is usually too narrow, unless the bands are inverted, so it needn't be nearer the real one than the gap without.", "r²SCAN+rVV10 can choose the wrong magnetic order, or give one to a crystal that really has none."], "structure": {"cell": {"a": 7.942, "b": 13.736, "c": 8.487, "beta": 108.17}, "sites": [["K", "2a", 0, 0, 0], ["K", "4g", 0, 0.3328, 0], ["Np", "4h", 0, 0.1665, 0.5], ["Pu", "2d", 0, 0.5, 0.5], ["Te", "4i", 0.2391, 0, 0.7161], ["Te", "8j", 0.2381, 0.3337, 0.7156]], "relaxed_in": "r²SCAN+rVV10", "starting_structure": "a calculated one from the Alexandria database"}, "values": {"filled_shells": {"K 3p": {"electrons_per_atom": 6.0, "centre_eV": -14.23, "lower_mark_eV": -14.3, "upper_mark_eV": -14.2}, "Np 6d": {"electrons_per_atom": 2.0, "centre_eV": null, "lower_mark_eV": null, "upper_mark_eV": -1.6}, "Np 5f": {"electrons_per_atom": 4.2, "centre_eV": -0.73, "lower_mark_eV": -1.7, "upper_mark_eV": -0.3}, "Pu 6d": {"electrons_per_atom": 2.1, "centre_eV": null, "lower_mark_eV": null, "upper_mark_eV": -1.6}, "Pu 5f": {"electrons_per_atom": 5.4, "centre_eV": -0.8, "lower_mark_eV": -1.8, "upper_mark_eV": -0.3}, "Te 5s": {"electrons_per_atom": 1.7, "centre_eV": -10.54, "lower_mark_eV": -10.9, "upper_mark_eV": -10.1}, "Te 5p": {"electrons_per_atom": 4.7, "centre_eV": -2.15, "lower_mark_eV": -3.2, "upper_mark_eV": -1.2}}, "shares_within_0.3_eV_of_the_valence_band_top_percent": {"Pu 5f": 39, "Np 5f": 37, "Te 5p": 19, "Np 6d": 2, "Pu 6d": 2, "the rest": 1}, "shares_within_0.3_eV_of_the_conduction_band_bottom_percent": {"Pu 5f": 81, "Te 5p": 8, "Np 6d": 5, "Np 5f": 4, "the rest": 2}, "shares_of_the_highest_filled_state_percent": {"Pu 5f": 41, "Np 5f": 34, "Te 5p": 23, "Np 6d": 2, "the rest": 1}, "shares_of_the_lowest_empty_state_percent": {"Pu 5f": 87, "Np 6d": 7, "Te 5p": 3, "Np 5f": 1, "the rest": 1}, "other_spins_edge_below_the_valence_band_top_eV": 0.85, "other_spins_edge_above_the_conduction_band_bottom_eV": 0.87, "top_and_bottom_have_opposite_spins": false}, "ground_state": {"method": "r²SCAN+rVV10", "program": "our DFT code", "energy_above_hull_meV_per_atom": 0, "magnetic_order": "ferromagnetic"}, "notes_on_the_results": {"notes": ["Part of Np 6d lies far down, among the s bands, which pull its lower mark down to −10.3 eV, and can pull its centre too, which comes out at −3.19 eV, so neither is given as a value.", "Part of Pu 6d lies far down, among the s bands, which pull its lower mark down to −10.6 eV, and can pull its centre too, which comes out at −3.61 eV, so neither is given as a value.", "The highest energy at which K 3p holds most of the states is −14.18 eV, and the next band begins 2.90 eV above that."]}, "run_times": {"this_property": ["Our DFT code, r²SCAN+rVV10 single point with density of states (12 atoms, 100 k-points, 567-point k-mesh for the density of states, spin-polarised): 13 min on 16 vCPUs (Intel Xeon)."]}}